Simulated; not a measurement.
{"formula": "AgAlSe2", "space_group": "I-42d", "property": "the gap and the moments in a hybrid functional", "method": {"name": "a hybrid functional, starting from the crystal as relaxed in r²SCAN", "program": "dft", "settings": {"hybrid": "B3LYP"}, "run_in": "B3LYP", "as_run": ["The DFT code calculated the crystal as relaxed in r²SCAN, with no atom moved, in B3LYP, which has 20% exact exchange at every range, with parameters fitted to molecules."], "in_general": "Bands and any moments are made self-consistent in the hybrid from the ground state's magnetic order, with atoms held and without spin–orbit coupling. The less a crystal screens, the more exact exchange it needs. In our tests against 125 nonmagnetic solids' measured gaps, HSE06 was mostly nearer where PBE0 gave under 5 eV, which averaged 0.5 too wide. PBE0 was nearer above. Beyond 6.5 eV both fell short. The DFT code gives the levels and the moments, and our own scripts find the band edges among them."}, "notes": ["The DFT code calculated the crystal as relaxed in r²SCAN, with no atom moved, in B3LYP, which has 20% exact exchange at every range, with parameters fitted to molecules."], "values": {"band_gap_by_B3LYP_in_eV": 2.62}, "structure": {"cell": {"a": 6, "c": 10.939}, "sites": [["Ag", "4a", 0, 0, 0], ["Al", "4b", 0, 0, 0.5], ["Se", "8d", 0.2876, 0.25, 0.125]], "relaxed_in": "r²SCAN", "starting_structure": "a measured one from the Crystallography Open Database"}, "notes_on_the_results": {"notes": ["Band gap (B3LYP): 2.62 eV, direct, at Γ. r²SCAN's own gap is 1.79 eV, and direct."]}, "run_times": {"this_calculation": ["B3LYP single point with band energies (8 atoms, 75 k-points, bands at 4 k-points): 33 s on 16 vCPUs (AMD EPYC)."]}}